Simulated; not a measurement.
{"formula": "MgPuN2", "space_group": "C2/m", "property": "effective masses", "method": {"name": "r²SCAN without spin–orbit coupling or phonons, as the bare bands' conductivity masses, averaged over each edge's carriers at 300 K", "program": "The DFT code and BoltzTraP2 26.3.1"}, "notes": ["A carrier's mass is the harmonic mean over directions.", "The distance to the next band is the least at one k-point, among the states within 0.1 eV of the edge.", "The moments are held in their order, which a real crystal may have lost at 300 K. Another order, even of nearly the same energy, can halve or double a heavy mass.", "In reality an actinide's 5f bands are much changed by spin–orbit coupling and by correlation, which are left out, so the figures for any edge that is made of them are only a rough guide.", "The remaining notes are on the crystal's structure and ground state.", "A partly filled 5f shell has several states in r²SCAN, and a calculation can end in one that is up to 0.1 eV per atom above the lowest, with another gap and another ranking of the magnetic orders. An order of the 5f electrons can distort a crystal far more here than it really does: in our tests it strained a cubic one by 3.5%.", "r²SCAN puts the filled 5f levels of plutonium too high and the empty ones too low, so the real gap may be much wider than r²SCAN's.", "r²SCAN can choose the wrong magnetic order, or give one to a crystal that really has none."], "caution": "Some of these results are doubtful; see the notes after them.", "structure": {"cell": {"a": 11.429, "b": 4.422, "c": 4.694, "beta": 113.75}, "sites": [["Mg", "4i", 0.1577, 0, 0.4088], ["Pu", "4i", 0.3804, 0, 0.129], ["N", "4i", 0.1575, 0, 0.9115], ["N", "4i", 0.375, 0, 0.6258]], "relaxed_in": "r²SCAN", "starting_structure": "a calculated one from the Alexandria database"}, "values": {"electron_mass_mₑ": 12, "electron_masses_by_direction_mₑ": {"at 7° from a": 8.8, "along b": 11, "at 7° from the normal to the ab plane": 27}, "electron_density_of_states_mass_mₑ": 12, "effective_density_of_conduction_states_at_300_K_per_cm3": 1e+21, "distance_to_the_next_conduction_band_of_its_spin_eV": 0.16, "hole_mass_mₑ": 5.2, "hole_masses_by_direction_mₑ": {"along b": 2.1, "along a": 13, "normal to the ab plane": 39}, "hole_density_of_states_mass_mₑ": 6.9, "effective_density_of_valence_states_at_300_K_per_cm3": 4.6e+20, "distance_to_the_next_valence_band_of_its_spin_eV": 0.05}, "ground_state": {"method": "r²SCAN", "program": "dft", "energy_above_hull_meV_per_atom": 0, "magnetic_order": "antiferromagnetic"}, "notes_on_the_results": {"notes": ["The gap of these bands, 0.54 eV, is well under HSE06's, 1.90, so their edges may be other states than the real ones, or have other shapes.", "The magnetic cell is twice as large as the crystal's primitive cell. That folds the bands, so the next band can be the same one, brought from another wavevector.", "The remaining notes are on the crystal's structure and ground state.", "The crystal's structure is within 0.1 Å of space group Imma.", "The crystal's relaxation began in space group I4_1/amd with 8 atoms in the primitive cell, and didn't keep that symmetry.", "The ground state's moments on plutonium are the spins alone, without the orbital moments that spin–orbit coupling brings. The real moments on plutonium, and their order, may be quite different, or they may vanish.", "The pattern of the opposed spins is in doubt, since the order that was lowest in rougher runs seems to lack a change of structure by which the ground state gained.", "Against the structure on which the magnetic orders were first compared, the lowest one's relaxation strains the crystal by up to 3.1% and shifts atoms by up to 0.34 Å."], "on_the_method": {"known_error": "We have no test on magnets or on bands as narrow as its electrons' and holes', whose masses depend strongly on the functional, and whose real carriers often hop as small polarons."}}, "run_times": {"this_property": ["r²SCAN single point with band energies, 6 runs (16 atoms, 240 k-points, spin-polarised): from 71 s to 3.0 min (both of those: bands at 320 k-points) on 16 vCPUs, summing to 12 min.", "BoltzTraP2, band interpolation and Boltzmann transport (16 atoms, 16 bands, 352 irreducible k-points): 11 s on 4 vCPUs (Intel Xeon).", "Together these used 3.1 vCPU-hours."]}}